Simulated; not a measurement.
{"material": "amorphous Nb₀.₇Si₀.₃O₁.₇₁N₀.₄₃ on GaN", "family": "amorphous insulators on GaN and silicon carbide", "design": {"channel": "GaN", "host": "Nb", "guest": "Si", "share": 0.3, "nitrogen": 0.2}, "what": "one cell of amorphous Nb₀.₇Si₀.₃O₁.₇₁N₀.₄₃", "formula": "Nb24N14O59Si10", "method": "Quenched from the melt with the learned potential PET-MAD, which also gave the vibrations, and relaxed with its cell in r²SCAN (our DFT code). The gap with vibrations is from one snapshot, so its difference from the gap at rest is noisy. A gap is at Γ. It passes over one filled level for every 20 anions, and up to as many empty ones that are spread over fewer than ten atoms. The optical permittivity is from r²SCAN in VASP.", "check_against_measurements": {"summary": "Barriers for holes were compared with 18 photoemission values from three groups, mostly of simple oxides on GaN. A change of insulator within one group's values was 0.63 eV off, against 1.03 eV for predicting no change, but among the metal oxides alone it was hardly better than predicting no change. Barriers for electrons failed the same check (1.6 eV off, no better than no change), and oxynitrides, the interface's own dipole and the other properties are unchecked.", "properties": {"barrier for holes": {"bar": "missed, with an error in a change of 0.63 eV, where 0.5 was allowed and predicting no change gives 1.03", "least_change_taken_as_resolved": "0.65 eV"}}, "failed": {"barrier for electrons": "an error in a change of 1.63 eV, against a bar of 0.50 and 1.60 for predicting no change"}}, "known_limit": "Against 12 measured cases on GaN and SiC, ten of this method's conduction edges were within about 0.8 eV, as often high as low. MgO's was about 3 eV too low, and that of an oxide of Al and Ti 1.5 eV too high. So a change in the barrier for electrons between insulators was no better than predicting none.", "caveats": ["By our own rule, a cell is partly crystallised if its cations' strongest Bragg peak is over half a perfect crystal's. Glassy ones have 0.15 to 0.4 of it, and some lie between.", "The hybrid's gaps of these glasses can miss those of real films by about 2 eV either way. Silica's is 9.9 eV against a measured 8.9 (Afanas'ev and Stesmans, 2000), and MgO's barriers on GaN are 2.3 eV for holes and 0.1 for electrons, against a measured 1.2 and 2.8 (Supardan and colleagues, 2019)."], "quench_ps": 13.8, "partly_crystallised": false, "gap_ev": {"r2scan": 2.486, "hse06": 3.3, "dielectric_dependent_pbe0": 4.095, "dielectric_dependent_pbe0_with_vibrations": 3.724}, "cations": {"Nb": {"anions_around": 5.042, "median_bond_angstrom": 1.942}, "Si": {"anions_around": 4.0, "median_bond_angstrom": 1.632}}, "largest_force_left_ev_angstrom": 0.055, "structure_from_learned_potential": {"lattice_angstrom": [[12.118, 0.0, 0.0], [0.0, 12.118, 0.0], [0.0, 0.0, 12.118]], "sites_fractional": [["Nb", 0.6713, 0.9442, 0.2667], ["O", 0.9352, 0.7138, 0.3754], ["O", 0.7063, 0.1971, 0.0266], ["Nb", 0.7603, 0.2069, 0.3194], ["O", 0.1603, 0.4243, 0.2434], ["O", 0.7032, 0.2228, 0.4688], ["O", 0.9704, 0.4288, 0.3494], ["O", 0.3338, 0.3273, 0.6264], ["O", 0.2254, 0.2932, 0.0768], ["O", 0.51, 0.6598, 0.1167], ["O", 0.025, 0.2047, 0.1106], ["O", 0.757, 0.4112, 0.5943], ["O", 0.4692, 0.0202, 0.5798], ["N", 0.587, 0.5895, 0.7584], ["Si", 0.8525, 0.4677, 0.3006], ["Nb", 0.4828, 0.6121, 0.4682], ["O", 0.3156, 0.807, 0.9387], ["O", 0.5549, 0.3452, 0.6892], ["Nb", 0.4983, 0.4942, 0.1251], ["Nb", 0.5661, 0.2116, 0.108], ["O", 0.4864, 0.1949, 0.967], ["Nb", 0.7747, 0.8853, 0.6577], ["Nb", 0.0334, 0.129, 0.2361], ["O", 0.1962, 0.0749, 0.2577], ["O", 0.8727, 0.5729, 0.9706], ["O", 0.7893, 0.5516, 0.3834], ["O", 0.637, 0.6744, 0.4794], ["Si", 0.2064, 0.5475, 0.5218], ["N", 0.3639, 0.0147, 0.3618], ["O", 0.2763, 0.8948, 0.5494], ["O", 0.6891, 0.3574, 0.8536], ["N", 0.1949, 0.3273, 0.8425], ["Nb", 0.1131, 0.2735, 0.961], ["Nb", 0.6214, 0.0674, 0.5057], ["O", 0.0608, 0.869, 0.5458], ["Si", 0.0957, 0.3849, 0.3549], ["O", 0.0448, 0.5814, 0.0622], ["N", 0.8778, 0.9218, 0.758], ["N", 0.3919, 0.4674, 0.815], ["Si", 0.915, 0.615, 0.0947], ["Nb", 0.0095, 0.7332, 0.506], ["O", 0.27, 0.991, 0.0739], ["Nb", 0.5504, 0.4581, 0.8146], ["Nb", 0.9558, 0.0446, 0.8351], ["Si", 0.4859, 0.1082, 0.8643], ["Si", 0.0907, 0.6248, 0.7196], ["O", 0.8925, 0.7407, 0.1278], ["Nb", 0.6327, 0.3569, 0.556], ["N", 0.3156, 0.8086, 0.1912], ["O", 0.4302, 0.7708, 0.3978], ["Si", 0.5481, 0.7164, 0.7148], ["Nb", 0.7688, 0.7036, 0.4134], ["Nb", 0.7245, 0.213, 0.8735], ["O", 0.7695, 0.9383, 0.1524], ["Nb", 0.4095, 0.9155, 0.4716], ["O", 0.7719, 0.3615, 0.288], ["O", 0.1568, 0.4384, 0.4611], ["O", 0.6122, 0.1155, 0.8175], ["O", 0.5371, 0.4825, 0.9835], ["O", 0.7347, 0.0363, 0.38], ["N", 0.8612, 0.1634, 0.8157], ["O", 0.2791, 0.1471, 0.5202], ["N", 0.5185, 0.9014, 0.2103], ["O", 0.7123, 0.7936, 0.3024], ["N", 0.7099, 0.0245, 0.6156], ["O", 0.9209, 0.9856, 0.9768], ["N", 0.5604, 0.3518, 0.1664], ["O", 0.4022, 0.1472, 0.7662], ["O", 0.1393, 0.7523, 0.7335], ["Si", 0.2628, 0.3642, 0.1817], ["N", 0.9919, 0.9749, 0.2151], ["O", 0.4533, 0.9823, 0.8986], ["O", 0.3361, 0.5598, 0.4922], ["O", 0.0796, 0.8351, 0.049], ["O", 0.0555, 0.5745, 0.8372], ["O", 0.4729, 0.7842, 0.8028], ["O", 0.1434, 0.6571, 0.4748], ["O", 0.079, 0.1361, 0.9042], ["O", 0.3483, 0.4603, 0.1407], ["O", 0.8643, 0.5319, 0.1855], ["O", 0.0053, 0.3911, 0.9523], ["O", 0.6579, 0.7951, 0.7059], ["O", 0.8344, 0.7872, 0.5383], ["O", 0.299, 0.9196, 0.7612], ["O", 0.9866, 0.6428, 0.6346], ["Nb", 0.2296, 0.8474, 0.0602], ["Nb", 0.4557, 0.7493, 0.2318], ["O", 0.518, 0.2093, 0.5248], ["N", 0.9009, 0.1685, 0.3147], ["O", 0.6495, 0.127, 0.2223], ["N", 0.1125, 0.2426, 0.3596], ["Nb", 0.2714, 0.4171, 0.7434], ["O", 0.5489, 0.4716, 0.4863], ["Nb", 0.395, 0.1874, 0.6151], ["Nb", 0.2521, 0.1735, 0.3624], ["Si", 0.9978, 0.5245, 0.9462], ["Nb", 0.3766, 0.9877, 0.206], ["N", 0.1848, 0.539, 0.6612], ["O", 0.0861, 0.0047, 0.7273], ["O", 0.4734, 0.7091, 0.6022], ["O", 0.4427, 0.1176, 0.1643], ["Nb", 0.9284, 0.8973, 0.1058], ["O", 0.5751, 0.9325, 0.4278], ["O", 0.3226, 0.286, 0.2784], ["Si", 0.3896, 0.8748, 0.8473], ["Nb", 0.171, 0.8934, 0.6725], ["O", 0.4852, 0.5976, 0.3079]]}, "structure_after_r2scan": {"lattice_angstrom": [[12.024, 0.079, -0.042], [0.079, 11.575, 0.036], [-0.042, 0.036, 12.667]], "sites_fractional": [["Nb", 0.6691, 0.9441, 0.2654], ["O", 0.9368, 0.7205, 0.3879], ["O", 0.7178, 0.1969, 0.029], ["Nb", 0.7734, 0.2006, 0.3173], ["O", 0.1676, 0.4466, 0.2499], ["O", 0.7225, 0.232, 0.4591], ["O", 0.9769, 0.428, 0.3525], ["O", 0.2925, 0.2738, 0.6713], ["O", 0.211, 0.2972, 0.0917], ["O", 0.5164, 0.6512, 0.1365], ["O", 0.0121, 0.2174, 0.1174], ["O", 0.7466, 0.3918, 0.625], ["O", 0.4748, 0.0315, 0.5789], ["N", 0.5792, 0.5804, 0.7206], ["Si", 0.861, 0.467, 0.2972], ["Nb", 0.479, 0.6222, 0.4765], ["O", 0.3153, 0.7862, 0.9472], ["O", 0.5225, 0.3293, 0.6649], ["Nb", 0.4922, 0.4983, 0.0859], ["Nb", 0.5751, 0.2058, 0.1], ["O", 0.503, 0.1768, 0.963], ["Nb", 0.7747, 0.8848, 0.6636], ["Nb", 0.0473, 0.1352, 0.2333], ["O", 0.217, 0.083, 0.2416], ["O", 0.8607, 0.5787, 0.9783], ["O", 0.7907, 0.5483, 0.3782], ["O", 0.6379, 0.6809, 0.4836], ["Si", 0.2066, 0.5456, 0.535], ["N", 0.3627, 0.0218, 0.3614], ["O", 0.2728, 0.9235, 0.561], ["O", 0.661, 0.334, 0.8352], ["N", 0.1849, 0.3564, 0.8789], ["Nb", 0.0993, 0.2766, 0.9773], ["Nb", 0.632, 0.0684, 0.4991], ["O", 0.056, 0.8837, 0.5553], ["Si", 0.1071, 0.3915, 0.3546], ["O", 0.0446, 0.5747, 0.0453], ["N", 0.8814, 0.9187, 0.7608], ["N", 0.3826, 0.4654, 0.7934], ["Si", 0.9203, 0.6127, 0.0926], ["Nb", 0.0073, 0.7417, 0.5158], ["O", 0.267, 0.9872, 0.067], ["Nb", 0.5377, 0.4537, 0.793], ["Nb", 0.9581, 0.0424, 0.8393], ["Si", 0.5032, 0.0824, 0.8676], ["Si", 0.074, 0.6195, 0.7173], ["O", 0.9021, 0.742, 0.1315], ["Nb", 0.6361, 0.3528, 0.5482], ["N", 0.3076, 0.8065, 0.1927], ["O", 0.4135, 0.7792, 0.4027], ["Si", 0.5416, 0.7205, 0.7045], ["Nb", 0.77, 0.7044, 0.4185], ["Nb", 0.7254, 0.1989, 0.8791], ["O", 0.771, 0.94, 0.1582], ["Nb", 0.4047, 0.926, 0.4763], ["O", 0.7808, 0.3582, 0.2758], ["O", 0.1651, 0.4409, 0.4606], ["O", 0.6354, 0.0715, 0.8374], ["O", 0.5308, 0.5011, 0.9488], ["O", 0.7391, 0.0302, 0.3779], ["N", 0.8648, 0.1686, 0.8182], ["O", 0.3277, 0.1987, 0.4952], ["N", 0.5134, 0.8981, 0.2227], ["O", 0.7149, 0.7894, 0.3054], ["N", 0.7171, 0.0301, 0.6119], ["O", 0.9112, 0.9894, 0.9755], ["N", 0.559, 0.3586, 0.1367], ["O", 0.4373, 0.1312, 0.765], ["O", 0.1277, 0.7497, 0.728], ["Si", 0.262, 0.3805, 0.1795], ["N", 0.0116, 0.9746, 0.202], ["O", 0.454, 0.9596, 0.905], ["O", 0.3404, 0.558, 0.5208], ["O", 0.0764, 0.8347, 0.034], ["O", 0.0271, 0.5724, 0.8287], ["O", 0.4642, 0.7606, 0.8025], ["O", 0.1463, 0.665, 0.4929], ["O", 0.0813, 0.1343, 0.917], ["O", 0.3409, 0.4752, 0.1202], ["O", 0.8816, 0.5294, 0.1866], ["O", 0.9759, 0.3826, 0.9477], ["O", 0.6519, 0.8017, 0.7135], ["O", 0.8309, 0.7921, 0.543], ["O", 0.2927, 0.9059, 0.7731], ["O", 0.973, 0.6404, 0.6312], ["Nb", 0.2253, 0.8378, 0.0587], ["Nb", 0.447, 0.7473, 0.2433], ["O", 0.5379, 0.211, 0.513], ["N", 0.9158, 0.1576, 0.3172], ["O", 0.6519, 0.129, 0.2232], ["N", 0.1285, 0.2445, 0.3504], ["Nb", 0.2502, 0.4027, 0.7544], ["O", 0.5586, 0.4773, 0.4859], ["Nb", 0.4229, 0.1965, 0.6263], ["Nb", 0.2786, 0.1877, 0.3565], ["Si", 0.9805, 0.5218, 0.9385], ["Nb", 0.3607, 0.9945, 0.2025], ["N", 0.1684, 0.5252, 0.6644], ["O", 0.089, 0.0152, 0.7347], ["O", 0.471, 0.744, 0.5943], ["O", 0.4454, 0.114, 0.1553], ["Nb", 0.9297, 0.9032, 0.1023], ["O", 0.571, 0.9345, 0.4286], ["O", 0.3374, 0.3045, 0.2671], ["Si", 0.3837, 0.8537, 0.8542], ["Nb", 0.1699, 0.8995, 0.6763], ["O", 0.4716, 0.6026, 0.3294]]}, "run_times": ["r²SCAN and HSE06 on the channel's crystal in our DFT code (4 atoms): 11 s on 16 vCPUs (Intel Xeon).", "melt, quench and vibrations of the glass with PET-MAD, 6 runs (107 atoms): 812 to 2,310 s each on 4 vCPUs (AMD EPYC, Intel Xeon).", "r²SCAN relaxation of the glass in our DFT code, 6 runs (107 atoms): 231 to 570 s each on 16 vCPUs (AMD EPYC, Intel Xeon).", "levels of the glass in our DFT code, once with HSE06 and twice with dielectric-dependent PBE0, 6 runs (107 atoms): 359 to 944 s each on 16 vCPUs (AMD EPYC, Intel Xeon).", "melt and quench of the insulator on the channel with PET-MAD, 10 runs (289 atoms): 555 to 2,943 s each on 16 vCPUs (AMD EPYC, Intel Xeon).", "r²SCAN relaxation of the stack in our DFT code, 10 runs (379 atoms): 423 to 1,309 s each on 16 vCPUs (AMD EPYC, Intel Xeon)."]}